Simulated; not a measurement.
{"formula": "Ca2CuFeO3Se", "space_group": "P4/nmm", "property": "electronic permittivity and Born charges", "method": {"name": "HSE06 perturbation theory, with the ions held, on the structure from r²SCAN, in its magnetic order and averaged over that order's domains", "program": "dft", "known_error": "In our tests of HSE06 on 15 magnetic insulators, beside four in which it gave no value or didn't finish, the electronic permittivity was typically 6% from the measured one, and no crystal's mean error was much over 10%, except in two compounds of Eu, whose values were 20 and 51% too high."}, "notes": ["The structure's stability wasn't tested in HSE06.", "The remaining notes are on the crystal's structure and ground state.", "r²SCAN can choose the wrong magnetic order, or give one to a crystal that really has none."], "caution": "Some of these results are doubtful; see the notes after them.", "values": {"electronic_permittivity": null, "refractive_index": null, "principal_refractive_indices": null, "birefringence": null, "reflectance_below_the_gap": null, "electronic_polarisability_Å3_per_formula_unit": null, "electronic_permittivity_tensor": null, "born_charges_e": null}, "structure": {"origin_choice": 2, "cell": {"a": 3.835, "c": 15.341}, "sites": [["Ca", "2c", 0.25, 0.25, 0.199], ["Ca", "2c", 0.25, 0.25, 0.4158], ["Cu", "2a", 0.75, 0.25, 0], ["Fe", "2c", 0.25, 0.25, 0.6836], ["O", "2c", 0.25, 0.25, 0.5608], ["O", "4f", 0.75, 0.25, 0.2947], ["Se", "2c", 0.25, 0.25, 0.896]], "relaxed_in": "r²SCAN", "starting_structure": "a calculated one from the Open Quantum Materials Database"}, "ground_state": {"method": "r²SCAN", "program": "dft", "energy_above_hull_meV_per_atom": 11, "magnetic_order": "antiferromagnetic"}, "notes_on_the_results": {"notes": ["The numbers that follow are only as calculated, and are too unsure to count as results. The response to a field didn't converge with the k-points of our usual mesh, and a run on a finer one gave no result.", "Electronic permittivity ε∞, with the ions held: 5.48 in the plane of a and b and 5.06 along c, with a mean of 5.34. Well below the gap and above the vibrations, the mean gives a refractive index of 2.311, and the birefringence is 0.092, with the lower index for a field along c.", "Born charges in e, as means over directions, with their range over an element's sites: Ca +2.58 to +2.64, Cu +0.80, Fe +3.80, O −2.67 to −2.51, Se −1.99.", "Where the gap without exact exchange is narrow or closed, as it is here, HSE06's electronic permittivity can be far off.", "The remaining notes are on the crystal's structure and ground state.", "Without a U, the gap in r²SCAN of a compound with moments on an open d shell can be several times too narrow."]}, "run_times": {"this_property": ["HSE06 single point (32 atoms, 16 k-points, spin-polarised): 1.8 min on 16 vCPUs (AMD EPYC).", "HSE06 DFPT permittivity and Born charges with their ground state (32 atoms, 16 k-points, spin-polarised): 40 min on 32 vCPUs (AMD EPYC).", "PBEsol+U single point (32 atoms, 18 k-points, spin-polarised): 29 s on 4 vCPUs (AMD EPYC).", "PBEsol+U single point (32 atoms, 100 k-points, spin-polarised): 32 s on 16 vCPUs (AMD EPYC).", "PBEsol+U single point with band energies, 6 runs (32 atoms, 100 k-points, spin-polarised): from 31 s to 76 s (both of those: bands at 16 k-points) on 16 vCPUs, summing to 4.7 min.", "HSE06 DFPT permittivity and Born charges with their ground state, unfinished (32 atoms, 147 k-points, spin-polarised): 20 h on 32 vCPUs (AMD EPYC).", "Together these used 663 vCPU-hours."]}}